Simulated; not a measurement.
{"formula": "RbS2IO8", "space_group": "C2/m", "property": "band gap", "method": {"name": "HSE06, without phonons or spin–orbit coupling, but for the values that name the coupling", "program": "dft", "known_error": "In our tests on crystals other than halides to which it gave 4 to 6 eV, HSE06 missed 14 measured band gaps by 0.4 eV on average, nearly always too narrow, and 28 edges of absorption by as much, either way."}, "notes": ["HSE06's band edges were sought on its k-mesh, at points where the ground state's bands lie at or near their edges, and where its own levels pointed to a narrower gap. So a place that symmetry doesn't fix is usually taken from those bands, and is only rough.", "The change that spin–orbit coupling makes to the gap is from HSE06 made self-consistent with it.", "Coordinates of k are in the reciprocal axes of the conventional cell."], "values": {"band_gap_eV": 4.17, "gap_type": "indirect, but nearly direct", "valence_top_at": "near k = (0, 0.55, 0)", "conduction_bottom_at": "zone-boundary point k = (0, 0, 0.5)", "least_direct_gap_eV": 4.19, "least_direct_gap_at": "near k = (0, 0.5, 0)", "band_gap_with_spin_orbit_eV": 4.11, "gap_type_with_spin_orbit": "indirect", "least_direct_gap_with_spin_orbit_eV": 4.2}, "structure": {"cell": {"a": 11.274, "b": 5.21, "c": 8.809, "beta": 123.43}, "sites": [["Rb", "2a", 0, 0, 0], ["S", "4i", 0.4064, 0, 0.2282], ["I", "2c", 0, 0, 0.5], ["O", "4i", 0.2988, 0, 0.268], ["O", "4i", 0.3628, 0, 0.0406], ["O", "8j", 0.0075, 0.269, 0.3209]], "relaxed_in": "r²SCAN", "starting_structure": "a calculated one from the Alexandria database"}, "ground_state": {"method": "r²SCAN", "program": "dft", "energy_above_hull_meV_per_atom": 0, "band_gap_eV": 3.16, "band_gap_with_spin_orbit_eV": 3.09, "magnetic_order": "none"}, "run_times": {"this_property": ["HSE06 single point with band energies, 2 runs (12 atoms): 10 s (30 k-points, bands at 7 k-points) and 20 s (24 k-points, bands at 3 k-points) on 16 vCPUs.", "HSE06+SOC single point with band energies (12 atoms, 24 k-points, bands at 3 k-points): 40 s on 16 vCPUs (AMD EPYC).", "Together these used 19 vCPU-minutes."]}}